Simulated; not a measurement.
{"formula": "Nd2US5", "space_group": "Pnma", "property": "a calculation that gave no result", "of": {"calculation": "the electrons' response", "settings": {"functional": "hse06"}}, "method": {"name": "the electrons' response in HSE06, for the crystal as relaxed in r²SCAN", "program": "our DFT code"}, "notes": ["The remaining notes are on the crystal's structure and ground state.", "Nd is calculated as trivalent, with its 4f electrons held in the core, so their moment and levels are left out. Its PAW file is pslibrary's, regenerated with an added f projector that was set by agreement with VASP.", "A partly filled 5f shell has several states in r²SCAN, and a calculation can end in one that is up to 0.1 eV per atom above the lowest, with another gap and another ranking of the magnetic orders.", "The ground state's moments on uranium are the spins alone, without the orbital moments that spin–orbit coupling brings. The real moments on uranium, and their order, may be quite different, or they may vanish.", "r²SCAN puts the filled 5f levels of uranium too high and the empty ones too low, so the real gap may be much wider than r²SCAN's.", "The ground state's band edges weren't searched for again with spin–orbit coupling, so its gap with that may be too wide. The ground state's two gaps alone don't show whether spin–orbit coupling has inverted the bands.", "With spin–orbit coupling a gap in r²SCAN is usually too narrow, unless the bands are inverted, so it needn't be nearer the real one than the gap without.", "The ground state's values with spin–orbit coupling are our DFT code's without it, plus the changes that VASP finds in r²SCAN, since our DFT code can't add it with our PAW files that hold 4f electrons in the core.", "r²SCAN can choose the wrong magnetic order, or give one to a crystal that really has none."], "caution": "The crystal's structure or ground state is in some doubt; see the notes after the results.", "structure": {"cell": {"a": 11.917, "b": 8.148, "c": 7.543}, "sites": [["Nd", "8d", 0.177, 0, 0.0215], ["U", "4c", 0.0102, 0.25, 0.5726], ["S", "4c", 0.0009, 0.25, 0.9561], ["S", "4c", 0.1856, 0.25, 0.3297], ["S", "4c", 0.2861, 0.25, 0.8026], ["S", "8d", 0.0959, 0.5411, 0.661]], "relaxed_in": "r²SCAN", "starting_structure": "a calculated one from the Materials Project"}, "ground_state": {"method": "r²SCAN", "program": "our DFT code", "energy_above_hull_meV_per_atom": 0, "magnetic_order_without_4f_moments": "ferromagnetic", "kind_of_order_is_decided_in_this_method": false}, "notes_on_the_results": {"notes": ["It was stopped before it finished.", "The remaining notes are on the crystal's structure and ground state.", "The magnetic order is undecided, since the lowest states are too close to rank with confidence.", "The gap depends on the order: in r²SCAN and on the same k-points, another state, with opposed spins and no net moment, has a gap that is 0.10 eV wider."]}, "run_times": {"this_calculation": ["Our DFT code, HSE06 single point (32 atoms, 18 k-points, spin-polarised): 39 min on 16 vCPUs (AMD EPYC).", "Our DFT code, HSE06 DFPT permittivity and Born charges with their ground state, unfinished (32 atoms, 18 k-points, spin-polarised): 10 h on 32 vCPUs (Intel Xeon).", "Together these used 330 vCPU-hours."]}}